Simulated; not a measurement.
{"material": "amorphous Y₀.₇Hf₀.₃O₁.₆₅ on GaN", "family": "amorphous insulators on GaN and silicon carbide", "design": {"channel": "GaN", "host": "Y", "guest": "Hf", "share": 0.3, "nitrogen": 0}, "what": "one periodic stack of amorphous Y₀.₇Hf₀.₃O₁.₆₅ and GaN(0001), with two interfaces", "formula": "Ga120Hf12Y28H18N120O75", "method": "Quenched from the melt with the learned potential PET-MAD, and partly relaxed in r²SCAN with the channel's inner planes held. The barriers use this stack's line-up, HSE06 edges for the channel, and dielectric-dependent PBE0 edges for the vibrating glass. The channel is two mirrored halves, whose backs are capped with hydrogen and face each other across a gap.", "check_against_measurements": {"summary": "Barriers for holes were compared with 18 photoemission values from three groups, mostly of simple oxides on GaN. A change of insulator within one group's values was 0.63 eV off, against 1.03 eV for predicting no change, but among the metal oxides alone it was hardly better than predicting no change. Barriers for electrons failed the same check (1.6 eV off, no better than no change), and oxynitrides, the interface's own dipole and the other properties are unchecked.", "properties": {"barrier for holes": {"bar": "missed, with an error in a change of 0.63 eV, where 0.5 was allowed and predicting no change gives 1.03", "least_change_taken_as_resolved": "0.65 eV"}}, "failed": {"barrier for electrons": "an error in a change of 1.63 eV, against a bar of 0.50 and 1.60 for predicting no change"}}, "known_limit": "Against 12 measured cases on GaN and SiC, ten of this method's conduction edges were within about 0.8 eV, as often high as low. MgO's was about 3 eV too low, and that of an oxide of Al and Ti 1.5 eV too high. So a change in the barrier for electrons between insulators was no better than predicting none.", "caveats": ["By our own rule, a cell is partly crystallised if its cations' strongest Bragg peak is over half a perfect crystal's. Glassy ones have 0.15 to 0.4 of it, and some lie between.", "The hybrid's gaps of these glasses can miss those of real films by about 2 eV either way. Silica's is 9.9 eV against a measured 8.9 (Afanas'ev and Stesmans, 2000), and MgO's barriers on GaN are 2.3 eV for holes and 0.1 for electrons, against a measured 1.2 and 2.8 (Supardan and colleagues, 2019)."], "quench_ps": 13.8, "partly_crystallised": false, "strongest_bragg_peak_of_the_cations": 0.268, "barriers_ev": {"electrons": 1.328, "holes": 1.41}, "r2scan_gap_at_one_k_point_ev": 2.43, "largest_force_left_ev_angstrom": 0.035, "structure_from_learned_potential": {"lattice_angstrom": [[9.567, 5.524, 0.0], [-9.567, 5.524, 0.0], [0.0, 0.0, 45.248]], "sites_fractional": [["Ga", 0.0009, 0.5004, 0.6217], ["Ga", 0.165, 0.8365, 0.6211], ["Ga", 0.004, 0.0045, 0.6192], ["Ga", 0.1658, 0.3326, 0.6187], ["Ga", 0.3337, 0.6649, 0.6214], ["Ga", 0.3374, 0.1674, 0.6187], ["Ga", 0.4974, 0.5015, 0.6198], ["Ga", 0.6705, 0.8348, 0.6187], ["Ga", 0.4941, 0.9904, 0.6211], ["Ga", 0.6661, 0.3357, 0.6197], ["Ga", 0.8345, 0.6686, 0.62], ["Ga", 0.8299, 0.164, 0.6192], ["N", 0.1672, 0.6679, 0.6077], ["N", 0.3331, 0.9974, 0.6057], ["N", 0.1707, 0.1692, 0.6052], ["N", 0.3314, 0.5004, 0.6054], ["N", 0.4994, 0.8285, 0.6059], ["N", 0.502, 0.3374, 0.6055], ["N", 0.6662, 0.6648, 0.6059], ["N", 0.836, 0.0022, 0.605], ["N", 0.6608, 0.1641, 0.6068], ["N", 0.8353, 0.5009, 0.6066], ["N", 0.9995, 0.8347, 0.6056], ["N", 0.9976, 0.3334, 0.6062], ["Ga", 0.1668, 0.6669, 0.5636], ["Ga", 0.3333, 0.9992, 0.5628], ["Ga", 0.1672, 0.167, 0.5623], ["Ga", 0.3334, 0.5006, 0.5626], ["Ga", 0.4995, 0.8325, 0.5628], ["Ga", 0.5005, 0.3342, 0.5625], ["Ga", 0.6667, 0.6662, 0.5627], ["Ga", 0.8339, 0.0004, 0.5623], ["Ga", 0.6653, 0.1659, 0.5631], ["Ga", 0.834, 0.5002, 0.5631], ["Ga", 0.0002, 0.8335, 0.5627], ["Ga", 0.9996, 0.3338, 0.5628], ["N", 0.0, 0.5, 0.5485], ["N", 0.1667, 0.8333, 0.5485], ["N", 0.0, 0.0, 0.5485], ["N", 0.1667, 0.3333, 0.5485], ["N", 0.3333, 0.6667, 0.5485], ["N", 0.3333, 0.1667, 0.5485], ["N", 0.5, 0.5, 0.5485], ["N", 0.6667, 0.8333, 0.5485], ["N", 0.5, 0.0, 0.5485], ["N", 0.6667, 0.3333, 0.5485], ["N", 0.8333, 0.6667, 0.5485], ["N", 0.8333, 0.1667, 0.5485], ["Ga", 0.0, 0.5, 0.5053], ["Ga", 0.1667, 0.8333, 0.5053], ["Ga", 0.0, 0.0, 0.5053], ["Ga", 0.1667, 0.3333, 0.5053], ["Ga", 0.3333, 0.6667, 0.5053], ["Ga", 0.3333, 0.1667, 0.5053], ["Ga", 0.5, 0.5, 0.5053], ["Ga", 0.6667, 0.8333, 0.5053], ["Ga", 0.5, 0.0, 0.5053], ["Ga", 0.6667, 0.3333, 0.5053], ["Ga", 0.8333, 0.6667, 0.5053], ["Ga", 0.8333, 0.1667, 0.5053], ["N", 0.1667, 0.6667, 0.4911], ["N", 0.3333, 1.0, 0.4911], ["N", 0.1667, 0.1667, 0.4911], ["N", 0.3333, 0.5, 0.4911], ["N", 0.5, 0.8333, 0.4911], ["N", 0.5, 0.3333, 0.4911], ["N", 0.6667, 0.6667, 0.4911], ["N", 0.8333, 1.0, 0.4911], ["N", 0.6667, 0.1667, 0.4911], ["N", 0.8333, 0.5, 0.4911], ["N", 0.0, 0.8333, 0.4911], ["N", 1.0, 0.3333, 0.4911], ["Ga", 0.1667, 0.6667, 0.4479], ["Ga", 0.3333, 1.0, 0.4479], ["Ga", 0.1667, 0.1667, 0.4479], ["Ga", 0.3333, 0.5, 0.4479], ["Ga", 0.5, 0.8333, 0.4479], ["Ga", 0.5, 0.3333, 0.4479], ["Ga", 0.6667, 0.6667, 0.4479], ["Ga", 0.8333, 1.0, 0.4479], ["Ga", 0.6667, 0.1667, 0.4479], ["Ga", 0.8333, 0.5, 0.4479], ["Ga", 0.0, 0.8333, 0.4479], ["Ga", 1.0, 0.3333, 0.4479], ["N", 0.0, 0.5, 0.4337], ["N", 0.1667, 0.8333, 0.4337], ["N", 0.0, 0.0, 0.4337], ["N", 0.1667, 0.3333, 0.4337], ["N", 0.3333, 0.6667, 0.4337], ["N", 0.3333, 0.1667, 0.4337], ["N", 0.5, 0.5, 0.4337], ["N", 0.6667, 0.8333, 0.4337], ["N", 0.5, 0.0, 0.4337], ["N", 0.6667, 0.3333, 0.4337], ["N", 0.8333, 0.6667, 0.4337], ["N", 0.8333, 0.1667, 0.4337], ["Ga", 0.0, 0.5, 0.3905], ["Ga", 0.1667, 0.8333, 0.3905], ["Ga", 0.0, 0.0, 0.3905], ["Ga", 0.1667, 0.3333, 0.3905], ["Ga", 0.3333, 0.6667, 0.3905], ["Ga", 0.3333, 0.1667, 0.3905], ["Ga", 0.5, 0.5, 0.3905], ["Ga", 0.6667, 0.8333, 0.3905], ["Ga", 0.5, 0.0, 0.3905], ["Ga", 0.6667, 0.3333, 0.3905], ["Ga", 0.8333, 0.6667, 0.3905], ["Ga", 0.8333, 0.1667, 0.3905], ["N", 0.1667, 0.6667, 0.3763], ["N", 0.3333, 1.0, 0.3763], ["N", 0.1667, 0.1667, 0.3763], ["N", 0.3333, 0.5, 0.3763], ["N", 0.5, 0.8333, 0.3763], ["N", 0.5, 0.3333, 0.3763], ["N", 0.6667, 0.6667, 0.3763], ["N", 0.8333, 1.0, 0.3763], ["N", 0.6667, 0.1667, 0.3763], ["N", 0.8333, 0.5, 0.3763], ["N", 0.0, 0.8333, 0.3763], ["N", 1.0, 0.3333, 0.3763], ["H", 0.3333, 1.0, 0.3538], ["H", 0.1667, 0.1667, 0.3538], ["H", 0.3333, 0.5, 0.3538], ["H", 0.5, 0.8333, 0.3538], ["H", 0.6667, 0.6667, 0.3538], ["H", 0.6667, 0.1667, 0.3538], ["H", 0.8333, 0.5, 0.3538], ["H", 0.0, 0.8333, 0.3538], ["H", 1.0, 0.3333, 0.3538], ["Ga", 0.0022, 0.4987, 1.0], ["Ga", 0.1685, 0.8302, 0.0007], ["Ga", 0.9997, 0.9965, 0.9999], ["Ga", 0.1664, 0.3275, 0.0006], ["Ga", 0.3309, 0.6667, 0.0024], ["Ga", 0.3355, 0.1642, 0.9996], ["Ga", 0.4944, 0.4979, 0.0003], ["Ga", 0.6562, 0.8273, 0.0016], ["Ga", 0.4992, 0.9965, 0.9995], ["Ga", 0.6685, 0.3297, 0.9994], ["Ga", 0.8366, 0.6658, 0.9986], ["Ga", 0.8364, 0.1643, 0.9991], ["N", 0.1632, 0.6639, 0.0154], ["N", 0.3332, 0.9977, 0.0142], ["N", 0.1668, 0.1615, 0.0144], ["N", 0.3293, 0.4967, 0.0148], ["N", 0.4962, 0.8329, 0.0163], ["N", 0.5017, 0.333, 0.0135], ["N", 0.667, 0.6634, 0.0133], ["N", 0.8308, 0.9954, 0.0133], ["N", 0.6693, 0.1642, 0.0136], ["N", 0.8349, 0.4988, 0.0133], ["N", 0.0008, 0.8307, 0.014], ["N", 0.0001, 0.3306, 0.014], ["Ga", 0.1659, 0.6663, 0.0579], ["Ga", 0.3335, 0.9997, 0.0572], ["Ga", 0.1669, 0.1657, 0.0573], ["Ga", 0.3328, 0.4994, 0.0577], ["Ga", 0.4997, 0.8341, 0.0584], ["Ga", 0.5003, 0.3332, 0.057], ["Ga", 0.6672, 0.6661, 0.057], ["Ga", 0.8333, 1.0, 0.057], ["Ga", 0.6672, 0.1663, 0.0569], ["Ga", 0.8337, 0.5, 0.0568], ["Ga", 0.0001, 0.8328, 0.0572], ["Ga", 0.9998, 0.333, 0.0572], ["N", 0.0, 0.5, 0.0715], ["N", 0.1667, 0.8333, 0.0715], ["N", 0.0, 0.0, 0.0715], ["N", 0.1667, 0.3333, 0.0715], ["N", 0.3333, 0.6667, 0.0715], ["N", 0.3333, 0.1667, 0.0715], ["N", 0.5, 0.5, 0.0715], ["N", 0.6667, 0.8333, 0.0715], ["N", 0.5, 0.0, 0.0715], ["N", 0.6667, 0.3333, 0.0715], ["N", 0.8333, 0.6667, 0.0715], ["N", 0.8333, 0.1667, 0.0715], ["Ga", 0.0, 0.5, 0.1148], ["Ga", 0.1667, 0.8333, 0.1148], ["Ga", 0.0, 0.0, 0.1148], ["Ga", 0.1667, 0.3333, 0.1148], ["Ga", 0.3333, 0.6667, 0.1148], ["Ga", 0.3333, 0.1667, 0.1148], ["Ga", 0.5, 0.5, 0.1148], ["Ga", 0.6667, 0.8333, 0.1148], ["Ga", 0.5, 0.0, 0.1148], ["Ga", 0.6667, 0.3333, 0.1148], ["Ga", 0.8333, 0.6667, 0.1148], ["Ga", 0.8333, 0.1667, 0.1148], ["N", 0.1667, 0.6667, 0.1289], ["N", 0.3333, 1.0, 0.1289], ["N", 0.1667, 0.1667, 0.1289], ["N", 0.3333, 0.5, 0.1289], ["N", 0.5, 0.8333, 0.1289], ["N", 0.5, 0.3333, 0.1289], ["N", 0.6667, 0.6667, 0.1289], ["N", 0.8333, 1.0, 0.1289], ["N", 0.6667, 0.1667, 0.1289], ["N", 0.8333, 0.5, 0.1289], ["N", 0.0, 0.8333, 0.1289], ["N", 1.0, 0.3333, 0.1289], ["Ga", 0.1667, 0.6667, 0.1722], ["Ga", 0.3333, 1.0, 0.1722], ["Ga", 0.1667, 0.1667, 0.1722], ["Ga", 0.3333, 0.5, 0.1722], ["Ga", 0.5, 0.8333, 0.1722], ["Ga", 0.5, 0.3333, 0.1722], ["Ga", 0.6667, 0.6667, 0.1722], ["Ga", 0.8333, 1.0, 0.1722], ["Ga", 0.6667, 0.1667, 0.1722], ["Ga", 0.8333, 0.5, 0.1722], ["Ga", 0.0, 0.8333, 0.1722], ["Ga", 1.0, 0.3333, 0.1722], ["N", 0.0, 0.5, 0.1863], ["N", 0.1667, 0.8333, 0.1863], ["N", 0.0, 0.0, 0.1863], ["N", 0.1667, 0.3333, 0.1863], ["N", 0.3333, 0.6667, 0.1863], ["N", 0.3333, 0.1667, 0.1863], ["N", 0.5, 0.5, 0.1863], ["N", 0.6667, 0.8333, 0.1863], ["N", 0.5, 0.0, 0.1863], ["N", 0.6667, 0.3333, 0.1863], ["N", 0.8333, 0.6667, 0.1863], ["N", 0.8333, 0.1667, 0.1863], ["Ga", 0.0, 0.5, 0.2296], ["Ga", 0.1667, 0.8333, 0.2296], ["Ga", 0.0, 0.0, 0.2296], ["Ga", 0.1667, 0.3333, 0.2296], ["Ga", 0.3333, 0.6667, 0.2296], ["Ga", 0.3333, 0.1667, 0.2296], ["Ga", 0.5, 0.5, 0.2296], ["Ga", 0.6667, 0.8333, 0.2296], ["Ga", 0.5, 0.0, 0.2296], ["Ga", 0.6667, 0.3333, 0.2296], ["Ga", 0.8333, 0.6667, 0.2296], ["Ga", 0.8333, 0.1667, 0.2296], ["N", 0.1667, 0.6667, 0.2437], ["N", 0.3333, 1.0, 0.2437], ["N", 0.1667, 0.1667, 0.2437], ["N", 0.3333, 0.5, 0.2437], ["N", 0.5, 0.8333, 0.2437], ["N", 0.5, 0.3333, 0.2437], ["N", 0.6667, 0.6667, 0.2437], ["N", 0.8333, 1.0, 0.2437], ["N", 0.6667, 0.1667, 0.2437], ["N", 0.8333, 0.5, 0.2437], ["N", 0.0, 0.8333, 0.2437], ["N", 1.0, 0.3333, 0.2437], ["H", 0.3333, 1.0, 0.2663], ["H", 0.1667, 0.1667, 0.2663], ["H", 0.3333, 0.5, 0.2663], ["H", 0.5, 0.8333, 0.2663], ["H", 0.6667, 0.6667, 0.2663], ["H", 0.6667, 0.1667, 0.2663], ["H", 0.8333, 0.5, 0.2663], ["H", 0.0, 0.8333, 0.2663], ["H", 1.0, 0.3333, 0.2663], ["O", 0.6038, 0.756, 0.836], ["O", 0.8384, 0.7598, 0.8382], ["O", 0.2992, 0.1143, 0.8441], ["O", 0.473, 0.5011, 0.9595], ["O", 0.2517, 0.5042, 0.9244], ["Y", 0.0953, 0.5473, 0.8174], ["O", 0.3619, 0.7748, 0.7186], ["O", 0.7107, 0.7996, 0.7224], ["O", 0.572, 0.4923, 0.8402], ["O", 0.6522, 0.6855, 0.9213], ["O", 0.8019, 0.7478, 0.7777], ["O", 0.4948, 0.9585, 0.6615], ["Y", 0.3165, 0.627, 0.7539], ["Hf", 0.9669, 0.4217, 0.7503], ["O", 0.514, 0.1383, 0.8999], ["Hf", 0.0265, 0.3439, 0.9338], ["Y", 0.7856, 0.5691, 0.8118], ["O", 0.8182, 0.1629, 0.66], ["O", 0.1742, 0.0375, 0.9139], ["O", 0.0009, 0.3645, 0.849], ["Y", 0.0595, 0.7847, 0.7629], ["O", 0.7071, 0.9886, 0.8994], ["O", 0.4534, 0.5857, 0.7207], ["Hf", 0.8212, 0.9147, 0.8136], ["O", 0.9737, 0.2365, 0.735], ["Y", 0.6441, 0.4857, 0.9358], ["Y", 0.4152, 0.969, 0.7396], ["O", 0.0336, 0.5006, 0.9589], ["O", 0.8122, 0.3325, 0.7147], ["Hf", 0.3097, 0.4778, 0.6876], ["O", 0.4584, 0.6313, 0.8846], ["O", 0.8037, 0.2936, 0.7753], ["O", 0.3307, 0.6876, 0.9628], ["O", 0.2031, 0.9036, 0.7236], ["O", 0.1465, 0.289, 0.9602], ["Y", 0.7852, 0.9144, 0.9341], ["O", 0.2746, 0.8018, 0.7749], ["O", 0.2807, 0.2868, 0.7088], ["O", 0.9882, 0.0745, 0.7889], ["O", 0.8422, 0.676, 0.6611], ["O", 0.0212, 0.0181, 0.6597], ["Y", 0.9062, 0.1429, 0.8725], ["Hf", 0.186, 0.6644, 0.93], ["Hf", 0.6311, 0.6207, 0.7502], ["O", 0.0023, 0.5027, 0.6637], ["O", 0.1335, 0.4603, 0.7761], ["Hf", 0.449, 0.5669, 0.8229], ["O", 0.8565, 0.2787, 0.9031], ["O", 0.4917, 0.1747, 0.7158], ["O", 0.1625, 0.4915, 0.7141], ["O", 0.3611, 0.1693, 0.6587], ["O", 0.966, 0.6048, 0.8471], ["O", 0.1603, 0.3425, 0.6596], ["Y", 0.6812, 0.1304, 0.8105], ["O", 0.2734, 0.3627, 0.8334], ["Y", 0.8356, 0.5165, 0.6896], ["Y", 0.6805, 0.6635, 0.8745], ["Y", 0.984, 0.303, 0.6872], ["O", 0.3036, 0.6222, 0.8362], ["Y", 0.5063, 0.2783, 0.8665], ["O", 0.6117, 0.8176, 0.9621], ["O", 0.9584, 0.5701, 0.7831], ["O", 0.1666, 0.8176, 0.9588], ["O", 0.7278, 0.481, 0.8914], ["O", 0.6301, 0.0065, 0.7192], ["O", 0.5145, 0.1103, 0.7782], ["O", 0.9815, 0.9685, 0.9591], ["O", 0.6819, 0.3352, 0.9586], ["Y", 0.8578, 0.8513, 0.6846], ["Hf", 0.4578, 0.6518, 0.9337], ["O", 0.1624, 0.8488, 0.6617], ["Y", 0.6721, 0.1611, 0.9319], ["Hf", 0.1744, 0.1618, 0.8203], ["Y", 0.3322, 0.9905, 0.808], ["O", 0.6615, 0.4967, 0.7196], ["O", 0.0079, 0.0008, 0.7228], ["Y", 0.8064, 0.0112, 0.7449], ["O", 0.3758, 0.7975, 0.9104], ["O", 0.9999, 0.6109, 0.7258], ["Hf", 0.0118, 0.8339, 0.9332], ["O", 0.8515, 0.6685, 0.9568], ["O", 0.1194, 0.7807, 0.9038], ["Y", 0.1404, 0.1867, 0.7485], ["O", 0.0052, 0.0361, 0.8465], ["O", 0.4167, 0.3472, 0.9039], ["O", 0.856, 0.1695, 0.957], ["O", 0.0657, 0.5139, 0.8993], ["Y", 0.6373, 0.1473, 0.6834], ["O", 0.4859, 0.9922, 0.8371], ["O", 0.4688, 0.4935, 0.6608], ["Y", 0.3429, 0.9897, 0.9269], ["Y", 0.634, 0.3063, 0.7522], ["Y", 0.4894, 0.3418, 0.6881], ["Y", 0.522, 0.863, 0.8675], ["Y", 0.193, 0.0363, 0.6878], ["O", 0.897, 0.8375, 0.8989], ["Y", 0.539, 0.8091, 0.6914], ["O", 0.6993, 0.9555, 0.7851], ["O", 0.0964, 0.251, 0.902], ["O", 0.5009, 0.0171, 0.9595], ["Y", 0.2303, 0.4648, 0.8761], ["O", 0.7161, 0.3195, 0.8428], ["O", 0.6274, 0.467, 0.7771], ["Hf", 0.2503, 0.2317, 0.9291], ["O", 0.3392, 0.1657, 0.959], ["O", 0.7611, 0.0282, 0.8392], ["O", 0.4736, 0.6026, 0.7797], ["O", 0.333, 0.6516, 0.6637], ["Hf", 0.874, 0.434, 0.8731], ["O", 0.693, 0.8403, 0.6588], ["O", 0.2639, 0.1511, 0.7828], ["Y", 0.1778, 0.7035, 0.6913], ["O", 0.6659, 0.346, 0.6615], ["O", 0.105, 0.8663, 0.8113], ["Y", 0.0443, 0.8527, 0.8594]]}, "structure_after_r2scan": {"lattice_angstrom": [[9.567, 5.524, 0.0], [-9.567, 5.524, 0.0], [0.0, 0.0, 45.248]], "sites_fractional": [["Ga", 0.0015, 0.5017, 0.6218], ["Ga", 0.1654, 0.8378, 0.6211], ["Ga", 0.004, 0.0051, 0.6192], ["Ga", 0.1661, 0.3338, 0.6189], ["Ga", 0.3341, 0.6662, 0.6214], ["Ga", 0.338, 0.1685, 0.6189], ["Ga", 0.4975, 0.5024, 0.6199], ["Ga", 0.6707, 0.8355, 0.6188], ["Ga", 0.4948, 0.9915, 0.6212], ["Ga", 0.6666, 0.337, 0.6197], ["Ga", 0.8349, 0.6698, 0.62], ["Ga", 0.8305, 0.1651, 0.6195], ["N", 0.168, 0.6692, 0.6076], ["N", 0.3339, 0.9989, 0.6058], ["N", 0.1711, 0.1704, 0.6054], ["N", 0.3317, 0.5015, 0.6055], ["N", 0.5, 0.8296, 0.6059], ["N", 0.5024, 0.3385, 0.6055], ["N", 0.6665, 0.6657, 0.6059], ["N", 0.8361, 0.0031, 0.6051], ["N", 0.6616, 0.1653, 0.6069], ["N", 0.8359, 0.5021, 0.6066], ["N", 1.0, 0.8357, 0.6055], ["N", 0.9981, 0.3345, 0.6062], ["Ga", 0.167, 0.6671, 0.5637], ["Ga", 0.3335, 0.9994, 0.5629], ["Ga", 0.1673, 0.1672, 0.5625], ["Ga", 0.3333, 0.5007, 0.5627], ["Ga", 0.4996, 0.8326, 0.5629], ["Ga", 0.5005, 0.3343, 0.5626], ["Ga", 0.6667, 0.6662, 0.5628], ["Ga", 0.834, 0.0006, 0.5624], ["Ga", 0.6653, 0.1661, 0.5633], ["Ga", 0.8341, 0.5005, 0.5631], ["Ga", 0.0003, 0.8336, 0.5627], ["Ga", 0.9996, 0.3338, 0.563], ["N", 0.0, 0.5, 0.5485], ["N", 0.1667, 0.8333, 0.5485], ["N", 0.0, 0.0, 0.5485], ["N", 0.1667, 0.3333, 0.5485], ["N", 0.3333, 0.6667, 0.5485], ["N", 0.3333, 0.1667, 0.5485], ["N", 0.5, 0.5, 0.5485], ["N", 0.6667, 0.8333, 0.5485], ["N", 0.5, 0.0, 0.5485], ["N", 0.6667, 0.3333, 0.5485], ["N", 0.8333, 0.6667, 0.5485], ["N", 0.8333, 0.1667, 0.5485], ["Ga", 0.0, 0.5, 0.5053], ["Ga", 0.1667, 0.8333, 0.5053], ["Ga", 0.0, 0.0, 0.5053], ["Ga", 0.1667, 0.3333, 0.5053], ["Ga", 0.3333, 0.6667, 0.5053], ["Ga", 0.3333, 0.1667, 0.5053], ["Ga", 0.5, 0.5, 0.5053], ["Ga", 0.6667, 0.8333, 0.5053], ["Ga", 0.5, 0.0, 0.5053], ["Ga", 0.6667, 0.3333, 0.5053], ["Ga", 0.8333, 0.6667, 0.5053], ["Ga", 0.8333, 0.1667, 0.5053], ["N", 0.1667, 0.6667, 0.4911], ["N", 0.3333, 1.0, 0.4911], ["N", 0.1667, 0.1667, 0.4911], ["N", 0.3333, 0.5, 0.4911], ["N", 0.5, 0.8333, 0.4911], ["N", 0.5, 0.3333, 0.4911], ["N", 0.6667, 0.6667, 0.4911], ["N", 0.8333, 1.0, 0.4911], ["N", 0.6667, 0.1667, 0.4911], ["N", 0.8333, 0.5, 0.4911], ["N", 0.0, 0.8333, 0.4911], ["N", 1.0, 0.3333, 0.4911], ["Ga", 0.1667, 0.6667, 0.4479], ["Ga", 0.3333, 1.0, 0.4479], ["Ga", 0.1667, 0.1667, 0.4479], ["Ga", 0.3333, 0.5, 0.4479], ["Ga", 0.5, 0.8333, 0.4479], ["Ga", 0.5, 0.3333, 0.4479], ["Ga", 0.6667, 0.6667, 0.4479], ["Ga", 0.8333, 1.0, 0.4479], ["Ga", 0.6667, 0.1667, 0.4479], ["Ga", 0.8333, 0.5, 0.4479], ["Ga", 0.0, 0.8333, 0.4479], ["Ga", 1.0, 0.3333, 0.4479], ["N", 0.0, 0.5, 0.4337], ["N", 0.1667, 0.8333, 0.4337], ["N", 0.0, 0.0, 0.4337], ["N", 0.1667, 0.3333, 0.4337], ["N", 0.3333, 0.6667, 0.4337], ["N", 0.3333, 0.1667, 0.4337], ["N", 0.5, 0.5, 0.4337], ["N", 0.6667, 0.8333, 0.4337], ["N", 0.5, 0.0, 0.4337], ["N", 0.6667, 0.3333, 0.4337], ["N", 0.8333, 0.6667, 0.4337], ["N", 0.8333, 0.1667, 0.4337], ["Ga", 0.0, 0.5, 0.3905], ["Ga", 0.1667, 0.8333, 0.3905], ["Ga", 0.0, 0.0, 0.3905], ["Ga", 0.1667, 0.3333, 0.3905], ["Ga", 0.3333, 0.6667, 0.3905], ["Ga", 0.3333, 0.1667, 0.3905], ["Ga", 0.5, 0.5, 0.3905], ["Ga", 0.6667, 0.8333, 0.3905], ["Ga", 0.5, 0.0, 0.3905], ["Ga", 0.6667, 0.3333, 0.3905], ["Ga", 0.8333, 0.6667, 0.3905], ["Ga", 0.8333, 0.1667, 0.3905], ["N", 0.1667, 0.6667, 0.3763], ["N", 0.3333, 1.0, 0.3763], ["N", 0.1667, 0.1667, 0.3763], ["N", 0.3333, 0.5, 0.3763], ["N", 0.5, 0.8333, 0.3763], ["N", 0.5, 0.3333, 0.3763], ["N", 0.6667, 0.6667, 0.3763], ["N", 0.8333, 1.0, 0.3763], ["N", 0.6667, 0.1667, 0.3763], ["N", 0.8333, 0.5, 0.3763], ["N", 0.0, 0.8333, 0.3763], ["N", 1.0, 0.3333, 0.3763], ["H", 0.3333, 1.0, 0.3538], ["H", 0.1667, 0.1667, 0.3538], ["H", 0.3333, 0.5, 0.3538], ["H", 0.5, 0.8333, 0.3538], ["H", 0.6667, 0.6667, 0.3538], ["H", 0.6667, 0.1667, 0.3538], ["H", 0.8333, 0.5, 0.3538], ["H", 0.0, 0.8333, 0.3538], ["H", 1.0, 0.3333, 0.3538], ["Ga", 0.0031, 0.5006, 0.9999], ["Ga", 0.1688, 0.832, 0.0007], ["Ga", 0.9999, 0.9979, 0.9999], ["Ga", 0.1666, 0.3289, 0.0005], ["Ga", 0.3314, 0.6685, 0.0023], ["Ga", 0.3355, 0.1658, 0.9995], ["Ga", 0.4944, 0.4996, 0.0002], ["Ga", 0.6569, 0.8292, 0.0014], ["Ga", 0.4995, 0.9981, 0.9992], ["Ga", 0.6689, 0.3315, 0.9992], ["Ga", 0.8371, 0.6674, 0.9984], ["Ga", 0.837, 0.1661, 0.999], ["N", 0.1639, 0.6659, 0.0154], ["N", 0.3337, 0.9995, 0.0141], ["N", 0.1669, 0.163, 0.0142], ["N", 0.3295, 0.4983, 0.0147], ["N", 0.4968, 0.8346, 0.0162], ["N", 0.5019, 0.3347, 0.0134], ["N", 0.6674, 0.665, 0.0132], ["N", 0.8314, 0.9971, 0.0133], ["N", 0.6698, 0.1657, 0.0134], ["N", 0.8355, 0.5003, 0.0132], ["N", 0.0012, 0.8322, 0.0139], ["N", 0.0008, 0.3324, 0.0139], ["Ga", 0.166, 0.6666, 0.0579], ["Ga", 0.3336, 1.0, 0.0571], ["Ga", 0.1669, 0.166, 0.0573], ["Ga", 0.3327, 0.4996, 0.0576], ["Ga", 0.4997, 0.8343, 0.0582], ["Ga", 0.5004, 0.3335, 0.0568], ["Ga", 0.6673, 0.6663, 0.0569], ["Ga", 0.8332, 0.0001, 0.0569], ["Ga", 0.6672, 0.1664, 0.0567], ["Ga", 0.8337, 0.5003, 0.0567], ["Ga", 0.0, 0.8329, 0.0571], ["Ga", 0.9999, 0.3332, 0.0571], ["N", 0.0, 0.5, 0.0715], ["N", 0.1667, 0.8333, 0.0715], ["N", 0.0, 0.0, 0.0715], ["N", 0.1667, 0.3333, 0.0715], ["N", 0.3333, 0.6667, 0.0715], ["N", 0.3333, 0.1667, 0.0715], ["N", 0.5, 0.5, 0.0715], ["N", 0.6667, 0.8333, 0.0715], ["N", 0.5, 0.0, 0.0715], ["N", 0.6667, 0.3333, 0.0715], ["N", 0.8333, 0.6667, 0.0715], ["N", 0.8333, 0.1667, 0.0715], ["Ga", 0.0, 0.5, 0.1148], ["Ga", 0.1667, 0.8333, 0.1148], ["Ga", 0.0, 0.0, 0.1148], ["Ga", 0.1667, 0.3333, 0.1148], ["Ga", 0.3333, 0.6667, 0.1148], ["Ga", 0.3333, 0.1667, 0.1148], ["Ga", 0.5, 0.5, 0.1148], ["Ga", 0.6667, 0.8333, 0.1148], ["Ga", 0.5, 0.0, 0.1148], ["Ga", 0.6667, 0.3333, 0.1148], ["Ga", 0.8333, 0.6667, 0.1148], ["Ga", 0.8333, 0.1667, 0.1148], ["N", 0.1667, 0.6667, 0.1289], ["N", 0.3333, 1.0, 0.1289], ["N", 0.1667, 0.1667, 0.1289], ["N", 0.3333, 0.5, 0.1289], ["N", 0.5, 0.8333, 0.1289], ["N", 0.5, 0.3333, 0.1289], ["N", 0.6667, 0.6667, 0.1289], ["N", 0.8333, 1.0, 0.1289], ["N", 0.6667, 0.1667, 0.1289], ["N", 0.8333, 0.5, 0.1289], ["N", 0.0, 0.8333, 0.1289], ["N", 1.0, 0.3333, 0.1289], ["Ga", 0.1667, 0.6667, 0.1722], ["Ga", 0.3333, 1.0, 0.1722], ["Ga", 0.1667, 0.1667, 0.1722], ["Ga", 0.3333, 0.5, 0.1722], ["Ga", 0.5, 0.8333, 0.1722], ["Ga", 0.5, 0.3333, 0.1722], ["Ga", 0.6667, 0.6667, 0.1722], ["Ga", 0.8333, 1.0, 0.1722], ["Ga", 0.6667, 0.1667, 0.1722], ["Ga", 0.8333, 0.5, 0.1722], ["Ga", 0.0, 0.8333, 0.1722], ["Ga", 1.0, 0.3333, 0.1722], ["N", 0.0, 0.5, 0.1863], ["N", 0.1667, 0.8333, 0.1863], ["N", 0.0, 0.0, 0.1863], ["N", 0.1667, 0.3333, 0.1863], ["N", 0.3333, 0.6667, 0.1863], ["N", 0.3333, 0.1667, 0.1863], ["N", 0.5, 0.5, 0.1863], ["N", 0.6667, 0.8333, 0.1863], ["N", 0.5, 0.0, 0.1863], ["N", 0.6667, 0.3333, 0.1863], ["N", 0.8333, 0.6667, 0.1863], ["N", 0.8333, 0.1667, 0.1863], ["Ga", 0.0, 0.5, 0.2296], ["Ga", 0.1667, 0.8333, 0.2296], ["Ga", 0.0, 0.0, 0.2296], ["Ga", 0.1667, 0.3333, 0.2296], ["Ga", 0.3333, 0.6667, 0.2296], ["Ga", 0.3333, 0.1667, 0.2296], ["Ga", 0.5, 0.5, 0.2296], ["Ga", 0.6667, 0.8333, 0.2296], ["Ga", 0.5, 0.0, 0.2296], ["Ga", 0.6667, 0.3333, 0.2296], ["Ga", 0.8333, 0.6667, 0.2296], ["Ga", 0.8333, 0.1667, 0.2296], ["N", 0.1667, 0.6667, 0.2437], ["N", 0.3333, 1.0, 0.2437], ["N", 0.1667, 0.1667, 0.2437], ["N", 0.3333, 0.5, 0.2437], ["N", 0.5, 0.8333, 0.2437], ["N", 0.5, 0.3333, 0.2437], ["N", 0.6667, 0.6667, 0.2437], ["N", 0.8333, 1.0, 0.2437], ["N", 0.6667, 0.1667, 0.2437], ["N", 0.8333, 0.5, 0.2437], ["N", 0.0, 0.8333, 0.2437], ["N", 1.0, 0.3333, 0.2437], ["H", 0.3333, 1.0, 0.2663], ["H", 0.1667, 0.1667, 0.2663], ["H", 0.3333, 0.5, 0.2663], ["H", 0.5, 0.8333, 0.2663], ["H", 0.6667, 0.6667, 0.2663], ["H", 0.6667, 0.1667, 0.2663], ["H", 0.8333, 0.5, 0.2663], ["H", 0.0, 0.8333, 0.2663], ["H", 1.0, 0.3333, 0.2663], ["O", 0.6068, 0.7642, 0.8363], ["O", 0.8403, 0.7672, 0.8382], ["O", 0.3003, 0.1204, 0.8439], ["O", 0.4727, 0.5047, 0.9594], ["O", 0.2516, 0.5088, 0.9241], ["Y", 0.0971, 0.5592, 0.8173], ["O", 0.3626, 0.7786, 0.7187], ["O", 0.7111, 0.8042, 0.7226], ["O", 0.5743, 0.4989, 0.8399], ["O", 0.6516, 0.6879, 0.9211], ["O", 0.8055, 0.7506, 0.7772], ["O", 0.4968, 0.962, 0.6615], ["Y", 0.3182, 0.6319, 0.7542], ["Hf", 0.9674, 0.4265, 0.7506], ["O", 0.5157, 0.1391, 0.8994], ["Hf", 0.0279, 0.3485, 0.9338], ["Y", 0.7868, 0.5768, 0.8116], ["O", 0.8203, 0.1671, 0.6602], ["O", 0.1744, 0.0422, 0.9137], ["O", 0.0044, 0.3739, 0.8489], ["Y", 0.0587, 0.7879, 0.7629], ["O", 0.7099, 0.9932, 0.8991], ["O", 0.4542, 0.5887, 0.7209], ["Hf", 0.8238, 0.922, 0.8139], ["O", 0.9756, 0.2416, 0.7354], ["Y", 0.6426, 0.4873, 0.9355], ["Y", 0.4144, 0.9729, 0.7395], ["O", 0.0348, 0.5041, 0.959], ["O", 0.8135, 0.3361, 0.7146], ["Hf", 0.3106, 0.4814, 0.6877], ["O", 0.4582, 0.6333, 0.8836], ["O", 0.8038, 0.2971, 0.7752], ["O", 0.332, 0.6905, 0.9628], ["O", 0.2022, 0.907, 0.7235], ["O", 0.1483, 0.2937, 0.9601], ["Y", 0.7862, 0.9171, 0.9338], ["O", 0.2744, 0.8052, 0.7746], ["O", 0.2811, 0.291, 0.7086], ["O", 0.9894, 0.0783, 0.7887], ["O", 0.8425, 0.6781, 0.6609], ["O", 0.0197, 0.0175, 0.6596], ["Y", 0.9085, 0.1499, 0.8724], ["Hf", 0.187, 0.6691, 0.93], ["Hf", 0.6313, 0.6242, 0.7503], ["O", 0.003, 0.5055, 0.6636], ["O", 0.1343, 0.4674, 0.7763], ["Hf", 0.4518, 0.5758, 0.8235], ["O", 0.8574, 0.2834, 0.9031], ["O", 0.4933, 0.1787, 0.7158], ["O", 0.1643, 0.4965, 0.714], ["O", 0.3611, 0.1725, 0.6588], ["O", 0.9646, 0.6102, 0.8473], ["O", 0.1604, 0.3462, 0.6596], ["Y", 0.6816, 0.1353, 0.8105], ["O", 0.2757, 0.3705, 0.8339], ["Y", 0.8364, 0.5196, 0.6896], ["Y", 0.6818, 0.6682, 0.8744], ["Y", 0.9852, 0.3071, 0.6876], ["O", 0.3054, 0.6315, 0.836], ["Y", 0.51, 0.2829, 0.8665], ["O", 0.6132, 0.8213, 0.9619], ["O", 0.9569, 0.5735, 0.7828], ["O", 0.167, 0.8215, 0.9589], ["O", 0.7279, 0.4846, 0.8912], ["O", 0.6311, 0.0106, 0.7192], ["O", 0.5145, 0.1143, 0.778], ["O", 0.9821, 0.9715, 0.9591], ["O", 0.6813, 0.3374, 0.9584], ["Y", 0.8571, 0.8526, 0.6848], ["Hf", 0.4578, 0.6557, 0.9333], ["O", 0.163, 0.8517, 0.6616], ["Y", 0.673, 0.1633, 0.9317], ["Hf", 0.1777, 0.1709, 0.8206], ["Y", 0.3328, 0.995, 0.808], ["O", 0.6628, 0.5009, 0.7195], ["O", 0.0076, 0.0061, 0.7223], ["Y", 0.8078, 0.0159, 0.745], ["O", 0.3777, 0.8003, 0.9103], ["O", 0.0011, 0.6147, 0.7256], ["Hf", 0.0129, 0.8375, 0.9331], ["O", 0.8515, 0.6722, 0.9567], ["O", 0.1237, 0.7884, 0.9038], ["Y", 0.1412, 0.1902, 0.7485], ["O", 0.0082, 0.0429, 0.8462], ["O", 0.4226, 0.3495, 0.9047], ["O", 0.8572, 0.1731, 0.957], ["O", 0.0646, 0.5193, 0.8996], ["Y", 0.6384, 0.1506, 0.6835], ["O", 0.487, 0.9972, 0.8368], ["O", 0.4689, 0.4958, 0.6608], ["Y", 0.3437, 0.995, 0.9266], ["Y", 0.6344, 0.3104, 0.7524], ["Y", 0.4901, 0.3449, 0.6883], ["Y", 0.5231, 0.8692, 0.8676], ["Y", 0.1921, 0.0394, 0.6877], ["O", 0.8974, 0.8403, 0.8991], ["Y", 0.5399, 0.8125, 0.6917], ["O", 0.7009, 0.9592, 0.7852], ["O", 0.0992, 0.2581, 0.9017], ["O", 0.5005, 0.0195, 0.9594], ["Y", 0.2291, 0.4731, 0.8756], ["O", 0.7173, 0.3216, 0.843], ["O", 0.6267, 0.4707, 0.7771], ["Hf", 0.2516, 0.2362, 0.9288], ["O", 0.3371, 0.1677, 0.9589], ["O", 0.7645, 0.0365, 0.8391], ["O", 0.4772, 0.6109, 0.7802], ["O", 0.334, 0.6553, 0.6637], ["Hf", 0.8743, 0.4386, 0.873], ["O", 0.6925, 0.841, 0.6589], ["O", 0.264, 0.1553, 0.7831], ["Y", 0.1788, 0.707, 0.6913], ["O", 0.6666, 0.3487, 0.6615], ["O", 0.1063, 0.8633, 0.8117], ["Y", 0.0463, 0.859, 0.8596]]}, "definitions": "The barrier for holes is the channel's valence edge less the insulator's, and that for electrons is the insulator's conduction edge less the channel's. By our own rule, the glass's valence edge passes over one filled level for every 20 anions, which in oxides usually puts it 0.2 to 0.7 eV under the highest, and with nitrogen can put it further. Its conduction edge passes over up to as many empty levels that are spread over fewer than ten atoms.", "run_times": ["r²SCAN and HSE06 on the channel's crystal (4 atoms): 11 s on 16 vCPUs (Intel Xeon).", "melt, quench and vibrations of the glass with PET-MAD, 6 runs (98 atoms): 1,055 to 2,148 s each on 4 vCPUs (AMD EPYC, Intel Xeon).", "r²SCAN relaxation of the glass in the DFT code, 6 runs (98 atoms): 150 to 453 s each on 16 vCPUs (AMD EPYC, Intel Xeon).", "levels of the glass in the DFT code, once with HSE06 and twice with dielectric-dependent PBE0, 6 runs (98 atoms): 297 to 705 s each on 16 vCPUs (AMD EPYC, Intel Xeon).", "melt and quench of the insulator on the channel with PET-MAD, 10 runs (283 atoms): 652 to 1,603 s each on 16 vCPUs (AMD EPYC, Intel Xeon).", "r²SCAN relaxation of the stack in the DFT code, 10 runs (373 atoms): 377 to 908 s each on 16 vCPUs (AMD EPYC, Intel Xeon)."]}